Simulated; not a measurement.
{"formula": "LaAu3Sn2", "space_group": "Immm", "property": "Bader charges", "method": {"name": "r²SCAN, with Bader's analysis of the density", "program": "our DFT code", "known_error": "In our tests on over 100 crystals, our DFT code's and VASP's mean charges of an element differed by 0.01 e in the median, and by about 0.3 e at most, in perchlorates, where our DFT code's match a calculation with all the electrons."}, "notes": ["Sites are numbered by element in the order of the structure's list, and are given only where an element's atoms differ by 0.05 e or more.", "A Bader charge is not an oxidation state: in a salt it's usually smaller, and in an alloy it also counts how the atoms share the space.", "Our own script averages the atoms' charges, and gives any maximum of the density on a bond between two like atoms of a non-metal or metalloid to those atoms.", "Electrons between the atoms, as in an electride, count as an atom's unless the density has a maximum there.", "The values leave out spin–orbit coupling."], "values": {"mean_charges_e": {"La": 1.63, "Au": -0.79, "Sn": 0.37}, "charges_of_unlike_sites_e": {"Sn1": 0.2, "Sn2": 0.55}, "mean_basin_volumes_Å3": {"La": 21.4, "Au": 25.1, "Sn": 22.2}}, "structure": {"cell": {"a": 4.848, "b": 7.784, "c": 14.956}, "sites": [["La", "4i", 0, 0, 0.1393], ["Au", "4g", 0, 0.3256, 0], ["Au", "8l", 0, 0.2278, 0.3137], ["Sn", "4h", 0, 0.3134, 0.5], ["Sn", "4j", 0.5, 0, 0.3245]], "relaxed_in": "r²SCAN", "starting_structure": "a calculated one from the Alexandria database"}, "ground_state": {"method": "r²SCAN", "program": "our DFT code", "energy_above_hull_meV_per_atom": 39, "magnetic_order": "none"}, "run_times": {"this_property": ["Our DFT code, r²SCAN single point with Bader charges (12 atoms, 320 k-points): 15 s on 16 vCPUs (AMD EPYC)."]}}